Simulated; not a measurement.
{"formula": "MnPt4", "space_group": "I4/m", "property": "a calculation that gave no result", "of": {"calculation": "the vibrations' shifts with pressure"}, "method": {"name": "the vibrations' shifts with pressure, for the crystal as relaxed in r²SCAN", "program": "dft"}, "notes": ["The remaining notes are on the crystal's structure and ground state.", "r²SCAN can give a metal moments that are too large, or that the real one lacks, and can choose the wrong order."], "structure": {"cell": {"a": 6.203, "c": 3.928}, "sites": [["Mn", "2a", 0, 0, 0], ["Pt", "8h", 0.1995, 0.3953, 0]], "relaxed_in": "r²SCAN", "starting_structure": "a calculated one from the Alexandria database"}, "ground_state": {"method": "r²SCAN", "program": "dft", "energy_above_hull_meV_per_atom": 68, "magnetic_order": "antiferromagnetic"}, "notes_on_the_results": {"notes": ["It was stopped before it finished."]}, "run_times": {"this_calculation": ["r²SCAN relaxation in a fixed cell, 7 runs (10 atoms, 648 k-points, spin-polarised): from 26 s to 49 s (both of those: 2 steps) on 16 vCPUs (AMD EPYC), summing to 4.1 min.", "r²SCAN finite-difference Γ-point phonons with their ground state, 2 runs (10 atoms, 648 k-points, spin-polarised): 35 to 39 min each on 16 vCPUs (Intel Xeon).", "r²SCAN finite-difference Γ-point phonons with their ground state, unfinished (10 atoms, 648 k-points, spin-polarised): 5.0 h on 16 vCPUs (Intel Xeon).", "Together these used 101 vCPU-hours."]}}